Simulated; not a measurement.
{"title": "F* + H* → HF(g), at the two atoms of one dimer (Si–F and Ge–H) on otherwise Cl-covered Si(001)-2×1", "sort": "recombinative desorption", "process": "epitaxy on Si from the vapour, or its doping, pretreatment or contamination", "equation": "F* + H* → HF(g)", "surface": "Cl-covered Si(001)-2×1: rows of dimers, eight to a cell. Each dangling bond bears Cl, except at the reacting site. The site is the two atoms of one dimer (Si and Ge), of which the first bears F and the second H. In the equation, * marks a group on the surface.", "series": [{"series": "recombinative desorption, as the reaction changes (crystal: Si; face: (001)-2×1; cover of the other sites: Cl; site: the two atoms of one dimer; site's atoms: Si and Ge)", "what_changes": "the reaction", "here": "F* + H* → HF(g), at the two atoms of one dimer (Si–F and Ge–H)"}, {"series": "recombinative desorption, as the cover of the other sites changes (reaction: F* + H* → HF(g); crystal: Si; face: (001)-2×1; at the two atoms of one dimer (Si–F and Ge–H))", "what_changes": "the cover of the other sites", "here": "Cl"}, {"series": "recombinative desorption, as the site's atoms change (reaction: F* + H* → HF(g); crystal: Si; face: (001)-2×1; cover of the other sites: Cl; site: the two atoms of one dimer)", "what_changes": "the site's atoms", "here": "at the two atoms of one dimer (Si–F and Ge–H)"}], "method": {"slab": "The slab has 7 atomic layers, and was built at the bulk's r²SCAN+rVV10 lattice constants. Its lowest two layers are held, as is the underside's ending of H. The top's reconstruction and cover were chosen, and weren't tested against others. For this record DFT relaxed all but the 64 held atoms of the slab's 160 (GeSi₁₁₁H₃₃Cl₁₄F), in a periodic cell of 15.37 by 15.37 Å at 90° (2.36 nm²) that is 25 Å high. Any DFT that went into making the slab beforehand, as for its lattice constants, was done in our DFT code, another plane-wave PAW code.", "dft": "Plane-wave PAW DFT in VASP 6.6.1, with a cutoff of 500 eV, the single k-point (0.25, 0.25), Gaussian smearing of 0.02 eV and a dipole correction. Each gas is one molecule in a box, at the same cutoff. The PAW datasets are VASP's Cl_h, F_GW_new, Ge_d, H_GW and Si, whose projectors are applied in real space on slabs. Structures were converged on r²SCAN+rVV10's own forces, to 0.03 eV/Å unless a doubt says otherwise, by our optimiser, in which a learned potential only chooses the next point. Each energy is then a single point from a fresh start, with its total moment held at a whole number. Where a closed shell on a slab had orbitals that polarise easily, or a narrow gap, a start with opposed moments was tried too, and a triplet if that won, if the gap was narrow or, in r²SCAN+rVV10, if one atom had filled and empty levels close together. A molecule with a small gap was tried at other total moments. Other methods began from r²SCAN+rVV10's moments, and on a slab kept an open shell's total. The lowest state is given, and that search can miss a lower one. The values in HSE06-D3(BJ), rev-vdW-DF2 and RPBE are such single points on r²SCAN+rVV10's structures, and not those methods' own minima or saddles. RPBE has no dispersion term, so can put a state that dispersion binds, as it does a large adsorbed molecule, far too high. Short launches in RPBE start each run, seed its spins, and print the charges of r²SCAN+rVV10's orbitals, which they then hold still. Their energies and forces, of which VASP can warn, aren't used.", "search": "Paths were searched with the potential PET-MAD (PET-MAD-S 1.6, learned from r²SCAN without spin), with D3(BJ) added. From 3 choices of reacting atoms it relaxed 189 poses with the bonds half made, tried to climb from 3 of them to saddles, and drove the bonds from 20 other starts, and found 23 paths, repeats included. 3 of the lowest paths were then tried in DFT. The record gives one that runs downhill from the gas if there is one, and otherwise the lowest, preferring those without side reactions. Each saddle has a negative curvature in DFT, and was followed down on both sides. A lower path, or another reaction altogether, may exist.", "clusters": "A value “on a cluster” is the slab's in HSE06-D3(BJ), plus the named method's less HSE06-D3(BJ)'s on H13FGeSi8, which is cut from each structure around the reacting atoms, with H on its 12 cut bonds. A gas is its own cluster. Those runs are PySCF's, all-electron and scalar-relativistic (X2C), with density fitting and no counterpoise correction. The functionals are in x2c-TZVPPall with added diffuse functions, and the VV10 and rVV10 terms are evaluated on densities that were converged without them. Whatever the cluster leaves out, such as most of a molecule's binding by dispersion, stays the hybrid's. As a test of the cut, the change from r²SCAN+rVV10 to HSE06-D3(BJ) in the barrier differs by 0.01 eV between cluster and slab, or 0% of that value. In six other cases, ωB97M-V's values on a cluster lay a mean 0.07 eV (6%) from its values on the whole slab in our DFT code, mostly binding more, and 0.19 eV (25%) for one adsorption.", "zero_point_terms": "They are harmonic, from the vibrations of 8 atoms at and around the reacting bonds, with all the others held. Each is for r²SCAN+rVV10's own states, and needn't suit a method whose value is between others. DFT's are from central differences of 0.03 Å, which soften the turning of an X–H, so that a free H₂'s or HF's reads up to about 200i cm⁻¹. "}, "known_errors": ["This sort of step missed our check against measurements. Against 6 measured barriers to the desorption of H₂ from Si, Ge and diamond, and of HCl and HBr from Ge, with zero-point terms added and the lowest of our mechanisms for each, r²SCAN+rVV10 was off by 0.33 eV on average (15% of their mean size), and too high in 4. On the same structures the error was 0.34 eV (15%) in HSE06-D3(BJ), 0.43 eV (19%) in rev-vdW-DF2, 0.49 eV (21%) in RPBE. Of 8 differences over 0.3 eV between those cases, r²SCAN+rVV10 had the right sign in 8, and was off by 0.63 eV (39%) on average. Most of the references rest on desorption peaks with an assumed prefactor, and are uncertain by about 15%. The largest misses, on diamond, are each for one mechanism. These checks, and any counts of repeated searches, are from calculations in our DFT code, another code. On our DFT code's structures for 81 cases, VASP's barriers and energies differed from that code's by a mean 0.016 eV in r²SCAN+rVV10 (1.4% of their mean size), by 0.009 eV or less in HSE06-D3(BJ) and RPBE (under 1%), and by 0.031 eV in rev-vdW-DF2 (3%). In the 38 quickest of 64 cases that were repeated whole, r²SCAN+rVV10's values differed by a median 0.013 eV (1%). But three of those searches ended with another path or site, and had values up to fourfold, or 1.5 eV, apart.", "In 94 random steps of this kind, a second search with two to four times the tries found a path more than 0.1 eV lower, or one with no barrier, in 6, where barriers averaged 1.0 eV. Six slower ones hadn't ended, and neither search can find a mechanism that wasn't among its routes.", "In our DFT code, a finer k-mesh moved barriers and reaction energies by under 0.01 eV on average (under 1%), and by 0.17 eV at most.", "Energies are electronic ones, extrapolated to no smearing, with no zero-point, thermal or entropy terms and no spin–orbit coupling. They hold for this slab and coverage, and the slab's size wasn't varied for this case."], "reacting_bonds": {"site_and_mechanism": "the two groups join and leave", "bonds_to_form": ["F159–H160"], "bonds_to_break": ["Ge12–H160"], "pairs_that_the_search_drew_together": ["Si11–H160"], "bonds_free_to_break_or_stay": ["Si11–F159"]}, "outcome": "One saddle was found on the path. The path's largest rise is from the surface before the step to the products apart.", "values": [{"quantity": "barrier", "definition": "The energy of the saddle less that of the surface before the step.", "eV": {"r²SCAN+rVV10": 2.48, "HSE06-D3(BJ)": 2.45, "rev-vdW-DF2": 2.23, "RPBE": 2.28, "ωB97M-V on a cluster": 2.59}, "agreement": "The slab's 3 methods with dispersion span 0.25 eV, or 10% of r²SCAN+rVV10's value.", "zero_point_term_to_add_eV": {"r²SCAN+rVV10": -0.06}}, {"quantity": "reverse barrier", "definition": "The energy of the saddle less that of the path's end.", "eV": {"r²SCAN+rVV10": 0.05, "HSE06-D3(BJ)": 0.12, "rev-vdW-DF2": 0.1, "RPBE": 0.16, "ωB97M-V on a cluster": 0.17}, "agreement": "The slab's 3 methods with dispersion span 0.07 eV.", "zero_point_term_to_add_eV": {"r²SCAN+rVV10": -0.08}}, {"quantity": "largest rise", "definition": "Each method's own largest rise from one state to a later one, between the reactants and the products, among the states that it calculated. In r²SCAN+rVV10 it's from the surface before the step to the products apart.", "eV": {"r²SCAN+rVV10": 2.84, "HSE06-D3(BJ)": 2.65, "rev-vdW-DF2": 2.46, "RPBE": 2.28, "ωB97M-V on a cluster": 2.84}, "agreement": "The slab's 3 methods with dispersion span 0.38 eV, or 13% of r²SCAN+rVV10's value.", "zero_point_term_to_add_eV": {"r²SCAN+rVV10": -0.04}}, {"quantity": "reaction energy", "definition": "The energy of the products apart less that of the surface before the step. It's negative where the step releases energy. The surface after is the lowest of 3 relaxed forms.", "eV": {"r²SCAN+rVV10": 2.84, "HSE06-D3(BJ)": 2.65, "rev-vdW-DF2": 2.46, "RPBE": 2.19, "ωB97M-V on a cluster": 2.84}, "agreement": "The slab's 3 methods with dispersion agree on the sign, and span 0.38 eV, or 13% of r²SCAN+rVV10's value. RPBE, without dispersion, has the same sign as r²SCAN+rVV10.", "zero_point_term_to_add_eV": {"r²SCAN+rVV10": -0.04}}, {"quantity": "reaction energy before anything leaves", "definition": "The energy of the path's end less that of the surface before the step.", "eV": {"r²SCAN+rVV10": 2.42, "HSE06-D3(BJ)": 2.33, "rev-vdW-DF2": 2.12, "RPBE": 2.12, "ωB97M-V on a cluster": 2.42}, "agreement": "The slab's 3 methods with dispersion agree on the sign, and span 0.30 eV, or 12% of r²SCAN+rVV10's value. RPBE, without dispersion, has the same sign as r²SCAN+rVV10.", "zero_point_term_to_add_eV": {"r²SCAN+rVV10": 0.02}}, {"quantity": "desorption energy of what leaves", "definition": "The energy of the products apart less that of the path's end. It includes the surface's relaxation afterwards, and no barrier to it was searched for.", "eV": {"r²SCAN+rVV10": 0.41, "HSE06-D3(BJ)": 0.32, "rev-vdW-DF2": 0.34, "RPBE": 0.07, "ωB97M-V on a cluster": 0.43}, "agreement": "The slab's 3 methods with dispersion agree on the sign, and span 0.09 eV, or 22% of r²SCAN+rVV10's value. RPBE, without dispersion, has the same sign as r²SCAN+rVV10.", "zero_point_term_to_add_eV": {"r²SCAN+rVV10": -0.05}}], "rate_constants": {"about": "log₁₀ of rates in s⁻¹ over one saddle at one site, by harmonic transition-state theory. Each takes its method's energies, and r²SCAN+rVV10's quantum vibrations of the atoms that the zero-point terms cover, with those under 50 cm⁻¹ raised to that. The spread is that of the methods with dispersion. It isn't the whole error, since tunnelling, other paths, anharmonic motion and the other atoms' entropy are left out. None is given where a barrier is too low for the theory, or from a molecule that the method binds by under 3kT. They haven't been checked against measurements, and aren't rates of growth or etching.", "tables": [{"of": "From the surface before the step over the saddle. The products lie above this saddle, so the whole step can be far slower.", "rates": [{"celsius": 400, "log10_per_second": {"r²SCAN+rVV10": -5.0, "HSE06-D3(BJ)": -4.8, "rev-vdW-DF2": -3.1, "RPBE": -3.5, "ωB97M-V on a cluster": -5.8}, "spread_in_decades": 2.7}, {"celsius": 600, "log10_per_second": {"r²SCAN+rVV10": -0.8, "HSE06-D3(BJ)": -0.7, "rev-vdW-DF2": 0.6, "RPBE": 0.3, "ωB97M-V on a cluster": -1.4}, "spread_in_decades": 2.0}, {"celsius": 800, "log10_per_second": {"r²SCAN+rVV10": 1.8, "HSE06-D3(BJ)": 2.0, "rev-vdW-DF2": 3.0, "RPBE": 2.7, "ωB97M-V on a cluster": 1.3}, "spread_in_decades": 1.7}, {"celsius": 1000, "log10_per_second": {"r²SCAN+rVV10": 3.7, "HSE06-D3(BJ)": 3.7, "rev-vdW-DF2": 4.6, "RPBE": 4.4, "ωB97M-V on a cluster": 3.2}, "spread_in_decades": 1.4}]}, {"of": "Backwards from the path's end over the saddle. The molecule can desorb instead, so this doesn't rank gases by how readily they react.", "rates": [{"celsius": 400, "log10_per_second": {"r²SCAN+rVV10": null, "HSE06-D3(BJ)": 11.3, "rev-vdW-DF2": null, "RPBE": null, "ωB97M-V on a cluster": 10.9}}, {"celsius": 600, "log10_per_second": {"r²SCAN+rVV10": null, "HSE06-D3(BJ)": 11.3, "rev-vdW-DF2": null, "RPBE": null, "ωB97M-V on a cluster": 11.0}}, {"celsius": 800, "log10_per_second": {"r²SCAN+rVV10": null, "HSE06-D3(BJ)": null, "rev-vdW-DF2": null, "RPBE": null, "ωB97M-V on a cluster": 11.1}}, {"celsius": 1000, "log10_per_second": {"r²SCAN+rVV10": null, "HSE06-D3(BJ)": null, "rev-vdW-DF2": null, "RPBE": null, "ωB97M-V on a cluster": 11.2}}]}]}, "notes": ["HSE06-D3(BJ)'s exact exchange is on VASP's coarser grid (PRECFOCK = Fast). "], "states": {"about": "All of these are r²SCAN+rVV10's, unless a key names another method. An atom's number is its place in the cell, and a bonded neighbour is any atom within about 1.3 times the sum of the covalent radii, which at a saddle can be a mere contact. Energies count from the surface before the step, with any arriving gas far away. An imaginary wavenumber is from DFT's curvature along a direction that the optimiser's model gave, so its size is roughly a lower limit. Stiff vibrations are the harmonic ones above 1300 cm⁻¹, of the atoms around the reacting bonds alone. A slab's gap and edges are those of the whole thin slab at its k-points, surface states and underside included, so they aren't the material's own. Those points omit Γ, so they can overstate even the slab's gap, and serve only to compare states. Where a molecule has no bound empty level, its LUMO is a state of its box. The dipole is the whole cell's, and is positive where its positive end is on top. Bader's charges are left out where their basins were doubtful, and on a slab with covalent bonds between like atoms, where their signs can mislead. Hirshfeld's are on another scale, and are usually several times smaller. ", "in_order": [{"state": "the surface before the step", "is": "a minimum", "energy_eV": 0.0, "lengths_Å": {"F159–H160": 3.6, "Ge12–H160": 1.53, "Si11–H160": 3.35, "Si11–F159": 1.6}, "stiff_vibrations_per_cm": [2100], "bonded_neighbours_Å": {"Si11": "F159 1.60, Si27 2.36, Si23 2.36, Ge12 2.45", "Ge12": "H160 1.53, Si28 2.39, Si24 2.39, Si11 2.45", "F159": "Si11 1.60", "H160": "Ge12 1.53"}, "hirshfeld_charges_e": {"Si11": 0.2, "Ge12": 0.06, "F159": -0.19, "H160": -0.04}, "gap_eV": {"r²SCAN+rVV10": 1.84, "HSE06-D3(BJ)": 2.29}, "band_edges_from_the_vacuum_eV": {"r²SCAN+rVV10": {"highest_filled": -6.34, "lowest_empty": -4.5}, "HSE06-D3(BJ)": {"highest_filled": -6.65, "lowest_empty": -4.36}}, "dipole_e_Å": -1.13}, {"state": "the path's start", "is": "a minimum", "energy_eV": 0.0, "lengths_Å": {"F159–H160": 3.61, "Ge12–H160": 1.53, "Si11–H160": 3.35, "Si11–F159": 1.6}}, {"state": "the saddle", "is": "a saddle", "energy_eV": 2.48, "lengths_Å": {"F159–H160": 1.08, "Ge12–H160": 2.05, "Si11–H160": 2.13, "Si11–F159": 1.9}, "angles_deg": {"Ge12–H160–F159": 134, "Si11–F159–H160": 87}, "imaginary_wavenumber_per_cm": 416, "stiff_vibrations_per_cm": [1619], "bonded_neighbours_Å": {"Si11": "F159 1.90, Si27 2.33, Si23 2.33, Ge12 2.44", "Ge12": "Si28 2.42, Si24 2.42, Si11 2.44", "F159": "H160 1.08, Si11 1.90", "H160": "F159 1.08"}, "hirshfeld_charges_e": {"Si11": 0.14, "Ge12": -0.07, "F159": -0.07, "H160": 0.12}, "gap_eV": {"r²SCAN+rVV10": 1.76, "HSE06-D3(BJ)": 2.17}, "dipole_e_Å": -1.02}, {"state": "the path's end", "is": "a minimum", "energy_eV": 2.42, "lengths_Å": {"F159–H160": 0.94, "Ge12–H160": 2.86, "Si11–H160": 2.5, "Si11–F159": 2.16}, "stiff_vibrations_per_cm": [3645], "bonded_neighbours_Å": {"Si11": "F159 2.16, Si23 2.33, Si27 2.33, Ge12 2.44", "Ge12": "Si11 2.44, Si24 2.46, Si28 2.46", "F159": "H160 0.94, Si11 2.16", "H160": "F159 0.94"}, "hirshfeld_charges_e": {"Si11": 0.12, "Ge12": -0.09, "F159": -0.07, "H160": 0.22}, "gap_eV": {"r²SCAN+rVV10": 1.63, "HSE06-D3(BJ)": 2.03}, "dipole_e_Å": -0.89}, {"state": "the surface after the step", "is": "a minimum", "bonded_neighbours_Å": {"Si11": "Si23 2.33, Si27 2.33, Ge12 2.41", "Ge12": "Si11 2.41, Si24 2.47, Si28 2.47"}, "hirshfeld_charges_e": {"Si11": 0.12, "Ge12": -0.04}, "gap_eV": {"r²SCAN+rVV10": 1.22, "HSE06-D3(BJ)": 1.63}, "band_edges_from_the_vacuum_eV": {"r²SCAN+rVV10": {"highest_filled": -6.19, "lowest_empty": -4.97}, "HSE06-D3(BJ)": {"highest_filled": -6.45, "lowest_empty": -4.82}}, "dipole_e_Å": -1.09}, {"state": "the leaving gas", "is": "a molecule of HF", "lengths_Å": {"F159–H160": 0.92}, "stiff_vibrations_per_cm": [4057], "bonded_neighbours_Å": {"F159": "H160 0.92", "H160": "F159 0.92"}, "hirshfeld_charges_e": {"F159": -0.22, "H160": 0.22}, "homo_lumo_gap_eV": {"r²SCAN+rVV10": 9.72, "HSE06-D3(BJ)": 10.73}}]}, "structures": {"about": "Positions in Å of the reacting groups and the atoms that hold them, with the vacuum along +z. The slab is periodic in its plane, so two bonded atoms may be printed a cell apart. The minima and saddles are r²SCAN+rVV10's.", "the path's start": "Si11 8.38 7.69 14.98; Ge12 10.83 7.69 15.04; Si23 7.78 5.76 13.76; Si24 11.44 5.76 13.76; Si27 7.78 9.61 13.76; Si28 11.44 9.62 13.76; F159 7.78 7.68 16.47; H160 11.39 7.69 16.47", "the saddle": "Si11 8.60 7.69 14.71; Ge12 10.98 7.69 15.24; Si23 7.77 5.73 13.75; Si24 11.43 5.80 13.79; Si27 7.77 9.64 13.75; Si28 11.44 9.57 13.79; F159 8.41 7.69 16.60; H160 9.49 7.69 16.64", "the path's end": "Si11 8.68 7.69 14.66; Ge12 11.01 7.69 15.37; Si23 7.78 5.74 13.74; Si24 11.42 5.84 13.80; Si27 7.78 9.63 13.74; Si28 11.42 9.54 13.81; F159 7.96 7.69 16.70; H160 8.78 7.69 17.16"}, "run_times": ["relaxations with the learned potential PET-MAD and D3(BJ) (160 atoms): 36 s on 8 vCPUs (AMD EPYC).", "search for the step's paths with the learned potential PET-MAD and D3(BJ) (160 atoms): 3,562 s on 16 vCPUs (AMD EPYC).", "single points of a molecule or a capped cluster in HSE06-D3(BJ), ωB97M-V, r²SCAN+rVV10, in a triple-zeta basis, in PySCF, 4 runs (21 to 23 atoms): 201 to 253 s each on 16 vCPUs (AMD EPYC).", "single points of a molecule or a capped cluster in HSE06-D3(BJ), ωB97M-V, r²SCAN+rVV10, in a triple-zeta basis, in PySCF (2 atoms): 8 s on 8 vCPUs (Intel Xeon)."]}